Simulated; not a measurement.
{"formula": "Ba2YV2F11", "space_group": "P3_2", "property": "band gap", "method": {"name": "HSE06, without phonons or spin–orbit coupling", "program": "dft", "known_error": "In our tests on 44 magnetic insulators of 3d metals, HSE06 missed the measured gap, mostly an edge of absorption, by 0.7 eV on average, and was usually too wide."}, "notes": ["Excitations within a partly filled d shell can absorb light far below this gap.", "The remaining notes are on the crystal's structure and ground state.", "r²SCAN+U can choose the wrong magnetic order, or give one to a crystal that really has none."], "caution": "The crystal's structure or ground state is in some doubt; see the notes after the results.", "structure": {"cell": {"a": 7.802, "c": 13.522}, "sites": [["Ba", "3a", 0.0085, 0.1254, 0], ["Ba", "3a", 0.5079, 0.224, 0.79], ["Y", "3a", 0.2258, 0.5594, 0.223], ["V", "3a", 0.0549, 0.4293, 0.7356], ["V", "3a", 0.3277, 0.2807, 0.5658], ["F", "3a", 0.0299, 0.4159, 0.1039], ["F", "3a", 0.0439, 0.1449, 0.5076], ["F", "3a", 0.0576, 0.4965, 0.5856], ["F", "3a", 0.0716, 0.79, 0.0371], ["F", "3a", 0.1121, 0.5102, 0.8875], ["F", "3a", 0.2362, -0.0204, 0.6122], ["F", "3a", 0.2839, 0.5991, 0.3951], ["F", "3a", 0.3249, 0.1723, 0.1117], ["F", "3a", 0.3591, 0.369, 0.9268], ["F", "3a", 0.4326, 0.3257, 0.4225], ["F", "3a", 0.6019, 0.3427, 0.6087]], "relaxed_in": "r²SCAN+U (U = 1 eV on V)", "starting_structure": "a calculated one from the Materials Project"}, "values": {"band_gap_eV": 3.68, "gap_type": "direct", "valence_top_at": "Γ", "conduction_bottom_at": "Γ", "least_direct_gap_eV": 3.68, "sizes_of_the_largest_moments_within_atomic_spheres_μB": {"V": 2.24}}, "ground_state": {"method": "r²SCAN+U", "program": "dft", "energy_above_hull_meV_per_atom": 83, "band_gap_eV": 2.73, "magnetic_order": "ferrimagnetic"}, "notes_on_the_results": {"notes": ["Both edges belong to the spin of the positive moments.", "The valence bands are as high at L, to within 0.01 eV.", "The remaining notes are on the crystal's structure and ground state.", "The crystal's relaxation moved far from the starting structure.", "Its opposed V moments are equal, as in an antiferromagnet, and it counts as ferrimagnetic only because no symmetry relates their sites."]}, "run_times": {"this_property": ["HSE06 single point with band energies (48 atoms, 12 k-points, bands at 5 k-points, spin-polarised): 3.9 min on 32 vCPUs (Intel Xeon)."]}}